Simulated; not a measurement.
{"formula": "ZnICl", "space_group": "Cmmm", "property": "relaxed structure and formation energy", "method": {"name": "r²SCAN+rVV10", "program": "dft", "known_error": "On crystals of molecules or chains in our tests, it missed measured formation enthalpies by 0.07 eV per atom and volumes by 3% on average. Its competing phases and elements may have used any of our builds. Put on one zero, their energies agreed within 0.13 meV per atom in nine of ten, but about one magnetic run in fifty ended in another state."}, "notes": ["The values with spin–orbit coupling rest on a further run, with no atom moved. All the others leave it out.", "The hull is built from a list of measured and predicted phases of these elements, in the same method. Most of those were relaxed by a learned potential and then loosely by DFT, which in a few left the potential's cell as it was.", "The formation energy is relative to hcp Zn, solid I₂ and Cl₂ molecules.", "Our list of phases has no other structure of this formula, so none was compared.", "The gap of a halide in r²SCAN+rVV10 is typically 25 to 35% too narrow, by our tests.", "With spin–orbit coupling a gap in r²SCAN+rVV10 is usually too narrow, so it needn't be nearer the real one than the gap without."], "structure": {"cell": {"a": 8.646, "b": 10.657, "c": 4.073}, "sites": [["Zn", "4i", 0, 0.1466, 0], ["I", "4j", 0, 0.2961, 0.5], ["Cl", "4g", 0.196, 0, 0]], "relaxed_in": "r²SCAN+rVV10", "before_relaxation": {"source": "a calculated one from the Alexandria database", "space_group": "Cmmm", "cell": {"a": 9.926, "b": 11.316, "c": 4.146}, "sites": [["Zn", "4i", 0, 0.1398, 0], ["I", "4j", 0, 0.282, 0.5], ["Cl", "4g", 0.1726, 0, 0]]}}, "values": {"formation_energy_eV_per_atom": -1.028, "energy_above_hull_meV_per_atom": 20, "cohesive_energy_eV_per_atom": 2.51, "band_gap_eV": 3.54, "gap_is_direct": false, "least_direct_gap_eV": 3.6, "density_g_per_cm3": 4.03, "volume_Å3_per_atom": 31.27, "magnetic_order": "none", "formation_energy_with_spin_orbit_eV_per_atom": -1.019, "band_gap_with_spin_orbit_eV": 3.41, "least_direct_gap_with_spin_orbit_eV": 3.41, "dimensions_of_bonding": 1, "is_polar": false, "nearest_neighbours_Å": {"Zn–Cl": 2.3, "Zn–I": 2.59}, "neighbours": {"Zn": "2 Cl at 2.30 Å (95° apart) and 2 I at 2.59 Å [ZnCl₂I₂ tetrahedron, angles 95 to 115°]", "I": "2 Zn at 2.59 Å (104° apart)", "Cl": "2 Zn at 2.30 Å (85° apart)"}, "shortest_distances_of_other_pairs_Å": {"Zn–Zn": 3.13}, "lowest_mixture_of_other_formulas": [{"formula": "ZnCl2", "space_group": "P4_2/nmc", "share_of_atoms": 0.5, "formation_energy_eV_per_atom": -1.424, "structure_is_from": "the Materials Project"}, {"formula": "ZnI2", "space_group": "I4_1/acd", "share_of_atoms": 0.5, "formation_energy_eV_per_atom": -0.673, "structure_is_from": "the Materials Project"}], "energy_above_that_mixture_meV_per_atom": 20}, "notes_on_the_results": {"notes": ["DFT reaches this structure both by itself and after a learned potential has taken the relaxation's first steps. No distortion of lower symmetry was looked for, except any that an order of spins or orbitals brings, so the crystal may be unstable against one.", "Through its 2 I and 2 Cl, Zn shares an edge with 1 Zn, and corners with 2 Zn (Zn–I–Zn 104°).", "The strongest bonds, judged by their lengths, form chains, and the shortest contact between those is I–Cl at 3.97 Å.", "No moments survive from a start with parallel spins.", "The band gap is indirect, from the zone-boundary point k = (0, 1, 0.5) to Γ. The least direct gap lies at Γ. Here k is in the reciprocal axes of the conventional cell."]}, "run_times": {"relaxation_and_ground_state": ["The learned potential PET-MAD, first guess at the structure, which DFT may not use (6 atoms): 9 s on 4 vCPUs (AMD EPYC).", "r²SCAN+rVV10 single point, 3 runs (6 atoms): from 4 s (32 k-points) to 11 s (40 k-points, spin-polarised) on 4 vCPUs (AMD EPYC), summing to 24 s.", "r²SCAN+rVV10 relaxation, 3 runs (6 atoms): from 9 s (24 k-points, 6 steps) to 12 s (54 k-points, 8 steps) on 4 vCPUs (AMD EPYC), summing to 30 s.", "r²SCAN+rVV10 relaxation (6 atoms, 240 k-points, 4 steps): 9 s on 16 vCPUs (Intel Xeon).", "r²SCAN+rVV10 single point with band energies, 2 runs (6 atoms, 54 k-points): 5 s (bands at 8 k-points) and 9 s (bands at 73 k-points) on 4 vCPUs (AMD EPYC).", "r²SCAN+rVV10+SOC single point with band energies (6 atoms, 32 k-points, bands at 11 k-points): 8 s on 4 vCPUs (AMD EPYC).", "r²SCAN+rVV10+SOC single point with band energies (6 atoms, 32 k-points, with a search for the band edges over many further k-points): 4 s on 16 vCPUs (AMD EPYC).", "Together these used 9.1 vCPU-minutes."]}}